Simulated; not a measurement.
{"formula": "Y4GeSe3", "space_group": "I4/mmm", "property": "relaxed structure and formation energy", "method": {"name": "r²SCAN", "program": "dft", "known_error": "On compounds other than oxides and halides in our tests, it missed measured formation enthalpies by 0.06 eV per atom and volumes by 1.6% on average. Its competing phases and elements may have used one too. Put on one zero, their energies agreed within 0.13 meV per atom in nine of ten, but about one magnetic run in fifty ended in another state."}, "notes": ["A learned potential took the relaxation's first steps, and DFT finished it. No distortion of lower symmetry was looked for, except any that an order of spins or orbitals brings, so the crystal may be unstable against one.", "The hull is built from a list of measured and predicted phases of these elements, in the same method. Most of those were relaxed by a learned potential and then loosely by DFT, which in a few left the potential's cell as it was.", "In our tests the cohesive energies of 22 transition metals missed by 0.4 eV per atom on average, and a compound carries its elements' errors in proportion.", "The states at the Fermi level are averaged over about 0.1 eV.", "A label such as Y1 counts that element's sites, in the structure's order.", "The formation energy is relative to hcp Y (ferromagnetic in r²SCAN, unlike the real metal; the moments lower that metal by about 40 meV per Y atom), diamond Ge and trigonal Se.", "Our list of phases has no other structure of this formula, so none was compared."], "values": {"formation_energy_eV_per_atom": -1.881, "energy_above_hull_meV_per_atom": 0, "cohesive_energy_eV_per_atom": 5.37, "band_gap_eV": 0.0, "states_at_fermi_level_per_eV_per_atom": 0.33, "unenhanced_sommerfeld_coefficient_mJ_per_K2_per_mol_of_atoms": 0.78, "density_g_per_cm3": 5.66, "volume_Å3_per_atom": 24.38, "magnetic_order": "none", "dimensions_of_bonding": 3, "is_polar": false, "nearest_neighbours_Å": {"Y–Ge": 2.82, "Y–Se": 2.89}, "neighbours": {"Y1": "2 Ge at 2.89 Å and 4 Se (2 at 2.89 and 2 at 2.91 Å)", "Y2": "1 Ge at 2.82 Å and 5 Se (4 at 2.89 and 1 at 3.01 Å)", "Ge": "6 Y (2 at 2.82 and 4 at 2.89 Å) [octahedron]", "Se1": "6 Y (4 at 2.89 and 2 at 3.01 Å)", "Se2": "6 Y (4 at 2.89 and 2 at 2.91 Å)"}, "lowest_mixture_of_other_formulas": [{"formula": "Y10Ge3Se7", "space_group": "C2/m", "share_of_atoms": 0.5, "formation_energy_eV_per_atom": -1.845, "structure_is_by_analogy": true}, {"formula": "Y5GeSe4", "space_group": "I4/m", "share_of_atoms": 0.5, "formation_energy_eV_per_atom": -1.911, "structure_is_from": "Alexandria"}], "energy_above_that_mixture_meV_per_atom": -3}, "structure": {"cell": {"a": 5.786, "c": 11.654}, "sites": [["Y", "4c", 0, 0.5, 0], ["Y", "4e", 0, 0, 0.2416], ["Ge", "2a", 0, 0, 0], ["Se", "2b", 0, 0, 0.5], ["Se", "4d", 0, 0.5, 0.25]], "relaxed_in": "r²SCAN", "before_relaxation": {"source": "a calculated one from the Alexandria database", "space_group": "I4/mmm", "cell": {"a": 5.805, "c": 11.67}, "sites": [["Y", "4c", 0, 0.5, 0], ["Y", "4e", 0, 0, 0.2428], ["Ge", "2a", 0, 0, 0], ["Se", "2b", 0, 0, 0.5], ["Se", "4d", 0, 0.5, 0.25]]}}, "notes_on_the_results": {"notes": ["Through its 4 Se, Y1 shares edges with 4 Y, and corners with 12 Y (Y–Se–Y 88 to 180°). Through its 5 Se, Y2 shares edges with 8 Y, and corners with 9 Y (Y–Se–Y 88 to 180°). That count leaves out Ge.", "The relaxed crystal is itself among the listed phases, one from Alexandria.", "No lower state came from starting with parallel spins."]}, "run_times": {"relaxation_and_ground_state": ["The learned potential PET-MAD, first guess at the structure, which DFT may not use (8 atoms): 16 s on 4 vCPUs (Intel Xeon).", "r²SCAN single point, 5 runs (8 atoms): from 8 s (75 k-points, spin-polarised) to 15 s (432 k-points) on 4 vCPUs (AMD EPYC), summing to 59 s.", "r²SCAN relaxation (8 atoms, 200 k-points, 4 steps): 18 s on 4 vCPUs (AMD EPYC).", "r²SCAN single point with band energies (8 atoms, 245 k-points, bands at 105 k-points): 18 s on 4 vCPUs (AMD EPYC).", "Together these used 7.4 vCPU-minutes."]}}